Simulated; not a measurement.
{"formula": "Pt15AlSn4", "space_group": "P4/mmm", "property": "relaxed structure and formation energy", "method": {"name": "r²SCAN", "program": "our DFT code", "known_error": "On alloys and other crystals with few anions or none in our tests, it missed measured formation enthalpies by 0.05 eV per atom and volumes by 1.5% on average. Its competing phases and elements may have used any of our builds. Put on one zero, their energies agreed within 0.13 meV per atom in nine of ten, but about one magnetic run in fifty ended in another state."}, "notes": ["A learned potential took the relaxation's first steps, and DFT finished it. No distortion of lower symmetry was looked for, except any that an order of spins or orbitals brings, so the crystal may be unstable against one.", "The values with spin–orbit coupling rest on a further run, with no atom moved. All the others leave it out. In our tests on six compounds, our DFT code and VASP differed by 0.01 eV per atom on average in the coupling's effect on the formation energy.", "The hull is built from a list of measured and predicted phases of these elements, in the same method. Most of those were relaxed by a learned potential and then loosely by DFT, which in a few left the potential's cell as it was.", "In our tests the cohesive energies of 22 transition metals missed by 0.4 eV per atom on average, and a compound carries its elements' errors in proportion.", "The states at the Fermi level are averaged over about 0.1 eV.", "A label such as Pt1 counts that element's sites, in the structure's order.", "The formation energy is relative to fcc Pt, fcc Al and grey Sn.", "Our list of phases has no other structure of this formula, so none was compared.", "r²SCAN puts grey tin, the reference for Sn, about 0.1 eV per atom too far below white tin, the metal (against the real difference in Mehl et al., arXiv:2010.07168). So a metal's formation energy can be about 0.1 eV too high for each Sn atom, as our fit to measured intermetallics also finds, with a wide scatter. That changes its energy above the hull only where elemental Sn is a competing phase."], "values": {"formation_energy_eV_per_atom": -0.462, "energy_above_hull_meV_per_atom": 0, "cohesive_energy_eV_per_atom": 5.55, "band_gap_eV": 0.0, "states_at_fermi_level_per_eV_per_atom": 0.31, "unenhanced_sommerfeld_coefficient_mJ_per_K2_per_mol_of_atoms": 0.74, "density_g_per_cm3": 17.8, "volume_Å3_per_atom": 15.99, "magnetic_order": "none", "formation_energy_with_spin_orbit_eV_per_atom": -0.425, "band_gap_with_spin_orbit_eV": 0.0, "states_at_fermi_level_with_spin_orbit_per_eV_per_atom": 0.39, "dimensions_of_bonding": 3, "is_polar": false, "nearest_neighbours_Å": {"Pt–Al": 2.74, "Pt–Pt": 2.74, "Pt–Sn": 2.83}, "neighbours": {"Pt1": "8 Pt at 2.74 Å and 4 Al at 2.83 Å [cuboctahedron]", "Pt2 and Pt6": "8 Pt at 2.83 to 2.85 Å and 4 Sn at 2.84 to 2.87 Å [cuboctahedron]", "Pt3 and Pt4": "4 Sn at 2.83 Å and 8 Pt at 2.84 to 2.87 Å [cuboctahedron]", "Pt5": "8 Pt (2 at 2.74, 4 at 2.83 and 2 at 2.87 Å), 2 Al at 2.74 Å and 2 Sn at 2.84 Å [cuboctahedron]", "Al": "12 Pt (8 at 2.74 and 4 at 2.83 Å) [cuboctahedron]", "Sn1 and Sn2": "12 Pt at 2.83 to 2.87 Å [cuboctahedron]"}, "shortest_distances_of_other_pairs_Å": {"Al–Sn": 3.89, "Al–Al": 4.0, "Sn–Sn": 4.0}, "lowest_mixture_of_other_formulas": [{"formula": "Pt9AlSn2", "space_group": "P4/mmm", "share_of_atoms": 0.6, "formation_energy_eV_per_atom": -0.508, "structure_is_from": "Alexandria"}, {"formula": "Pt3Sn", "space_group": "Pm-3m", "share_of_atoms": 0.4, "formation_energy_eV_per_atom": -0.393, "structure_is_from": "the Materials Project"}], "energy_above_that_mixture_meV_per_atom": 0}, "structure": {"cell": {"a": 3.996, "c": 20.022}, "sites": [["Pt", "1a", 0, 0, 0], ["Pt", "2e", 0, 0.5, 0.5], ["Pt", "2g", 0, 0, 0.1962], ["Pt", "2g", 0, 0, 0.3987], ["Pt", "4i", 0, 0.5, 0.0934], ["Pt", "4i", 0, 0.5, 0.2971], ["Al", "1c", 0.5, 0.5, 0], ["Sn", "2h", 0.5, 0.5, 0.1943], ["Sn", "2h", 0.5, 0.5, 0.3982]], "relaxed_in": "r²SCAN", "before_relaxation": {"source": "a guess, made by putting other elements into a known structure and scaling its cell", "space_group": "P4/mmm", "cell": {"a": 3.986, "c": 19.838}, "sites": [["Pt", "1a", 0, 0, 0], ["Pt", "2e", 0, 0.5, 0.5], ["Pt", "2g", 0, 0, 0.1961], ["Pt", "2g", 0, 0, 0.3987], ["Pt", "4i", 0, 0.5, 0.0937], ["Pt", "4i", 0, 0.5, 0.2971], ["Al", "1c", 0.5, 0.5, 0], ["Sn", "2h", 0.5, 0.5, 0.1945], ["Sn", "2h", 0.5, 0.5, 0.3982]]}}, "notes_on_the_results": {"notes": ["No lower state came from starting with parallel or opposed spins."]}, "run_times": {"relaxation_and_ground_state": ["The learned potential PET-MAD, first guess at the structure, which DFT may not use (20 atoms): 9 s on 4 vCPUs (Intel Xeon).", "Our DFT code, r²SCAN single point, 9 runs (20 atoms): from 14 s (98 k-points, light settings) to 53 s (98 k-points, spin-polarised, light settings) on 4 vCPUs (Intel Xeon), summing to 4.7 min.", "Our DFT code, r²SCAN single point, 3 runs: from 20 s (20 atoms, 98 k-points, spin-polarised, light settings) to 32 s (40 atoms, 81 k-points, spin-polarised, light settings) on 16 vCPUs (Intel Xeon), summing to 79 s.", "Our DFT code, r²SCAN relaxation (20 atoms, 128 k-points, 5 steps): 13 s on 16 vCPUs (Intel Xeon).", "Our DFT code, r²SCAN single point with band energies (20 atoms, 144 k-points, bands at 96 k-points): 24 s on 16 vCPUs (Intel Xeon).", "Our DFT code, r²SCAN single point with density of states (20 atoms, 50 k-points, 400-point k-mesh for the density of states): 16 s on 16 vCPUs (Intel Xeon).", "Our DFT code, r²SCAN+SOC single point with density of states (20 atoms, 50 k-points, 400-point k-mesh for the density of states): 49 s on 16 vCPUs (Intel Xeon).", "Together these used 67 vCPU-minutes."]}}